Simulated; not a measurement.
{"formula": "YNiSb", "space_group": "F-43m", "property": "Raman spectrum", "method": {"name": "harmonic modes at Γ, from force constants, Born charges and Raman tensors by perturbation theory in r²SCAN, with Placzek's formula for a powder's areas at 532 nm and 300 K, off resonance", "program": "The DFT code, with our own scripts for the modes, their symmetries and their areas", "known_error": "In our tests on 40 insulators, half of 110 measured Raman lines were met within 1.4%, and nine in ten within 7%; the line of largest area was the one that is measured strongest in 8 of 10 crystals (whose spectra we took from memory), and no efficiency was set against a measured one."}, "notes": ["Strongest means of largest area. Widths aren't calculated, and a narrow line may stand taller.", "Only a few kinds of bond are examined in naming a mode's motion, so it may also stretch others.", "The values leave out spin–orbit coupling."], "caution": "Some of these results are doubtful; see the notes after them.", "structure": {"cell": {"a": 6.33}, "sites": [["Y", "4a", 0, 0, 0], ["Ni", "4c", 0.25, 0.25, 0.25], ["Sb", "4b", 0.5, 0.5, 0.5]], "relaxed_in": "r²SCAN", "starting_structure": "a measured one from the Crystallography Open Database"}, "values": {"lines_allowed_by_symmetry": 2, "strongest_line_cm-1": 166, "strongest_line_percent_of_area": 92, "strongest_line_efficiency_1e-9_per_cm_per_sr": 12000, "total_efficiency_1e-9_per_cm_per_sr": 13000, "lines": [{"frequency_cm-1": 166, "symmetry": "T2", "area_percent_of_strongest": 100, "kinetic_energy_and_motion": "Ni 55%, Sb 42%; stretches Ni–Sb"}, {"frequency_cm-1": 198, "symmetry": "T2", "area_percent_of_strongest": 8, "kinetic_energy_and_motion": "Y 65%, Ni 23%"}], "optical_modes_by_where_symmetry_allows_them": {"Raman and infrared": "2T2"}, "mean_electronic_permittivity": 16.68}, "ground_state": {"method": "r²SCAN", "program": "dft", "energy_above_hull_meV_per_atom": 0, "magnetic_order": "none"}, "notes_on_the_results": {"notes": ["With a least direct gap of only 1.30 eV in r²SCAN, the Raman strengths are rough, and in our test a gap of 1.2 eV gave ZnO the wrong strongest line. They grow fast as a gap narrows, so any error in the gap shows in them, and a laser of 2.33 eV that is near the real gap, or above it, gives other strengths, by resonance.", "Polar modes are given at their transverse frequencies, with only the Raman area that is scattered within about 15 cm⁻¹ of those. Their longitudinal and oblique waves scatter at other frequencies, up to 210 cm⁻¹, and are left out of the lines, the total and the shares.", "A separate calculation of its harmonic spectrum, by frozen waves, found no imaginary mode at its own wavevectors.", "The remaining notes are on the crystal's structure and ground state.", "Without spin–orbit coupling, a narrow gap in r²SCAN of a compound of Sb, Te, Hg or Tl can be too wide as well as too narrow."]}, "run_times": {"this_property": ["r²SCAN DFPT Γ-point phonons, permittivity and Born charges with their ground state (3 atoms, 7×7×7 k-mesh, further k-points of its own for the field's response): 22 s on 4 vCPUs (AMD EPYC).", "r²SCAN DFPT Raman tensors and χ⁽²⁾ with their ground state (3 atoms, 5×5×5 k-mesh, 11×11×11 k-mesh for the density and further k-points of its own for the field's response): 28 s on 16 vCPUs (AMD EPYC).", "Together these used 8.9 vCPU-minutes."]}}